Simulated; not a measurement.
{"formula": "Rb2Pt(CN)4", "space_group": "Imma", "property": "infrared spectrum", "method": {"name": "r²SCAN, from the harmonic vibrations at Γ and the Born charges", "program": "dft", "known_error": "In our tests of r²SCAN on 200 measured infrared and Raman lines of 41 crystals, half of the frequencies were within 1.6% and nine in ten within 7%, soft ones worst, but no intensity was compared with a measurement."}, "notes": ["By symmetry, the optical modes are 7Ag + 6B1g + 7B2g + 7B3g, seen in Raman spectra alone; 12B1u + 7B2u + 11B3u, seen in infrared spectra alone; and 6Au, seen in neither.", "Only a few kinds of bond are examined in naming a mode's motion, so it may also stretch others.", "The lines are at their harmonic, transverse frequencies. Stability away from Γ wasn't calculated. Intensities are areas, averaged over directions and for a mole of the formula as it's written. A relative one has the largest as 100, and is null where symmetry forbids the line. Brackets give the direction of the field that is absorbed. Only the main shares of the kinetic energy are given.", "The values leave out spin–orbit coupling.", "The remaining notes are on the crystal's structure and ground state.", "The gap in r²SCAN is typically 20 to 30% too narrow, by our tests.", "With spin–orbit coupling a gap in r²SCAN is usually too narrow, so it needn't be nearer the real one than the gap without."], "caution": "Some of these results are doubtful; see the notes after them.", "values": {"infrared_active_lines": 30, "strongest_line_cm-1": 2173, "its_intensity_km_per_mol": 421, "total_intensity_km_per_mol": 1264, "highest_polar_longitudinal_frequency_cm-1": 2182, "lines": [{"frequency_cm-1": 36, "symmetry": "B1u (∥ c)", "relative_intensity": 0, "raman_active": false, "kinetic_energy": "Pt 80%"}, {"frequency_cm-1": 38, "symmetry": "B3u (∥ a)", "relative_intensity": 0, "raman_active": false, "kinetic_energy": "Pt 51%, Rb 29%"}, {"frequency_cm-1": 44, "symmetry": "Au", "relative_intensity": null, "raman_active": false, "kinetic_energy": "Rb 57%, Pt 32%"}, {"frequency_cm-1": 53, "symmetry": "B2u (∥ b)", "relative_intensity": 0, "raman_active": false, "kinetic_energy": "Rb 95%"}, {"frequency_cm-1": 55, "symmetry": "B3u (∥ a)", "relative_intensity": 0, "raman_active": false, "kinetic_energy": "Rb 49%, Pt 45%"}, {"frequency_cm-1": 56, "symmetry": "B1u (∥ c)", "relative_intensity": 5, "raman_active": false, "kinetic_energy": "Rb 79%"}, {"frequency_cm-1": 59, "symmetry": "B3g", "relative_intensity": null, "raman_active": true, "kinetic_energy": "N 65%, C 20%, Rb 15%", "motion": "shifts CN groups"}, {"frequency_cm-1": 63, "symmetry": "B3g", "relative_intensity": null, "raman_active": true, "kinetic_energy": "Rb 77%, N 18%"}, {"frequency_cm-1": 64, "symmetry": "Au", "relative_intensity": null, "raman_active": false, "kinetic_energy": "Pt 46%, Rb 42%"}, {"frequency_cm-1": 65, "symmetry": "Ag", "relative_intensity": null, "raman_active": true, "kinetic_energy": "Rb 97%"}, {"frequency_cm-1": 65, "symmetry": "B3u (∥ a)", "relative_intensity": 2, "raman_active": false, "kinetic_energy": "Rb 66%, Pt 23%"}, {"frequency_cm-1": 67, "symmetry": "B1u (∥ c)", "relative_intensity": 0, "raman_active": false, "kinetic_energy": "Rb 88%"}, {"frequency_cm-1": 71, "symmetry": "B2u (∥ b)", "relative_intensity": 3, "raman_active": false, "kinetic_energy": "Rb 87%"}, {"frequency_cm-1": 79, "symmetry": "B1g", "relative_intensity": null, "raman_active": true, "kinetic_energy": "N 74%, C 26%", "motion": "shifts CN groups"}, {"frequency_cm-1": 86, "symmetry": "B2g", "relative_intensity": null, "raman_active": true, "kinetic_energy": "N 45%, Rb 38%, C 17%", "motion": "shifts CN groups"}, {"frequency_cm-1": 87, "symmetry": "B1u (∥ c)", "relative_intensity": 5, "raman_active": false, "kinetic_energy": "Rb 78%, Pt 17%"}, {"frequency_cm-1": 89, "symmetry": "B2u (∥ b)", "relative_intensity": 7, "raman_active": false, "kinetic_energy": "Rb 77%, Pt 19%"}, {"frequency_cm-1": 99, "symmetry": "B1g", "relative_intensity": null, "raman_active": true, "kinetic_energy": "N 87%", "motion": "shifts CN groups"}, {"frequency_cm-1": 106, "symmetry": "B3u (∥ a)", "relative_intensity": 4, "raman_active": false, "kinetic_energy": "N 83%", "motion": "shifts CN groups"}, {"frequency_cm-1": 114, "symmetry": "B2g", "relative_intensity": null, "raman_active": true, "kinetic_energy": "Rb 62%, N 27%"}, {"frequency_cm-1": 115, "symmetry": "B1g", "relative_intensity": null, "raman_active": true, "kinetic_energy": "N 75%, C 25%", "motion": "shifts CN groups"}, {"frequency_cm-1": 121, "symmetry": "B3u (∥ a)", "relative_intensity": 2, "raman_active": false, "kinetic_energy": "N 87%", "motion": "shifts CN groups"}, {"frequency_cm-1": 129, "symmetry": "Au", "relative_intensity": null, "raman_active": false, "kinetic_energy": "N 89%", "motion": "shifts CN groups"}, {"frequency_cm-1": 129, "symmetry": "B3g", "relative_intensity": null, "raman_active": true, "kinetic_energy": "N 67%, C 25%", "motion": "shifts CN groups"}, {"frequency_cm-1": 134, "symmetry": "B1u (∥ c)", "relative_intensity": 11, "raman_active": false, "kinetic_energy": "N 83%", "motion": "shifts CN groups"}, {"frequency_cm-1": 138, "symmetry": "B3u (∥ a)", "relative_intensity": 23, "raman_active": false, "kinetic_energy": "N 74%", "motion": "shifts CN groups"}, {"frequency_cm-1": 143, "symmetry": "B2u (∥ b)", "relative_intensity": 13, "raman_active": false, "kinetic_energy": "N 84%", "motion": "shifts CN groups"}, {"frequency_cm-1": 154, "symmetry": "B1u (∥ c)", "relative_intensity": 0, "raman_active": false, "kinetic_energy": "N 87%", "motion": "shifts CN groups"}, {"frequency_cm-1": 159, "symmetry": "Ag", "relative_intensity": null, "raman_active": true, "kinetic_energy": "N 67%, C 29%", "motion": "shifts CN groups"}, {"frequency_cm-1": 174, "symmetry": "B3g", "relative_intensity": null, "raman_active": true, "kinetic_energy": "N 89%", "motion": "shifts CN groups"}, {"frequency_cm-1": 186, "symmetry": "B1u (∥ c)", "relative_intensity": 0, "raman_active": false, "kinetic_energy": "N 85%", "motion": "shifts CN groups"}, {"frequency_cm-1": 326, "symmetry": "B1g", "relative_intensity": null, "raman_active": true, "kinetic_energy": "C 72%, N 28%", "motion": "turns CN groups"}, {"frequency_cm-1": 332, "symmetry": "B3g", "relative_intensity": null, "raman_active": true, "kinetic_energy": "C 72%, N 28%", "motion": "turns CN groups"}, {"frequency_cm-1": 333, "symmetry": "B2g", "relative_intensity": null, "raman_active": true, "kinetic_energy": "C 71%, N 29%", "motion": "turns CN groups"}, {"frequency_cm-1": 342, "symmetry": "Ag", "relative_intensity": null, "raman_active": true, "kinetic_energy": "C 69%, N 31%", "motion": "turns CN groups"}, {"frequency_cm-1": 346, "symmetry": "B3g", "relative_intensity": null, "raman_active": true, "kinetic_energy": "C 78%, N 22%", "motion": "turns CN groups"}, {"frequency_cm-1": 350, "symmetry": "B1g", "relative_intensity": null, "raman_active": true, "kinetic_energy": "C 73%, N 27%", "motion": "turns CN groups"}, {"frequency_cm-1": 410, "symmetry": "B3u (∥ a)", "relative_intensity": 0, "raman_active": false, "kinetic_energy": "N 46%, C 38%, Pt 16%", "motion": "shifts CN groups"}, {"frequency_cm-1": 411, "symmetry": "Au", "relative_intensity": null, "raman_active": false, "kinetic_energy": "N 46%, C 38%, Pt 16%", "motion": "shifts CN groups"}, {"frequency_cm-1": 411, "symmetry": "B2u (∥ b)", "relative_intensity": 6, "raman_active": false, "kinetic_energy": "N 46%, C 38%, Pt 16%", "motion": "shifts CN groups"}, {"frequency_cm-1": 412, "symmetry": "B1u (∥ c)", "relative_intensity": 5, "raman_active": false, "kinetic_energy": "N 46%, C 38%, Pt 16%", "motion": "shifts CN groups"}, {"frequency_cm-1": 464, "symmetry": "B3u (∥ a)", "relative_intensity": 0, "raman_active": false, "kinetic_energy": "C 87%", "motion": "turns CN groups"}, {"frequency_cm-1": 470, "symmetry": "Ag", "relative_intensity": null, "raman_active": true, "kinetic_energy": "N 57%, C 43%", "motion": "shifts CN groups"}, {"frequency_cm-1": 470, "symmetry": "B2g", "relative_intensity": null, "raman_active": true, "kinetic_energy": "N 57%, C 43%", "motion": "shifts CN groups"}, {"frequency_cm-1": 471, "symmetry": "B1u (∥ c)", "relative_intensity": 0, "raman_active": false, "kinetic_energy": "C 86%", "motion": "turns CN groups"}, {"frequency_cm-1": 482, "symmetry": "B2g", "relative_intensity": null, "raman_active": true, "kinetic_energy": "N 58%, C 42%", "motion": "shifts CN groups"}, {"frequency_cm-1": 484, "symmetry": "B1g", "relative_intensity": null, "raman_active": true, "kinetic_energy": "C 91%", "motion": "turns CN groups"}, {"frequency_cm-1": 487, "symmetry": "B3g", "relative_intensity": null, "raman_active": true, "kinetic_energy": "C 89%", "motion": "turns CN groups"}, {"frequency_cm-1": 488, "symmetry": "Ag", "relative_intensity": null, "raman_active": true, "kinetic_energy": "N 58%, C 42%", "motion": "shifts CN groups"}, {"frequency_cm-1": 495, "symmetry": "B3u (∥ a)", "relative_intensity": 0, "raman_active": false, "kinetic_energy": "C 82%", "motion": "turns CN groups"}, {"frequency_cm-1": 503, "symmetry": "B1u (∥ c)", "relative_intensity": 0, "raman_active": false, "kinetic_energy": "C 83%", "motion": "turns CN groups"}, {"frequency_cm-1": 526, "symmetry": "B3u (∥ a)", "relative_intensity": 0, "raman_active": false, "kinetic_energy": "C 85%", "motion": "turns CN groups"}, {"frequency_cm-1": 526, "symmetry": "B1u (∥ c)", "relative_intensity": 5, "raman_active": false, "kinetic_energy": "C 85%", "motion": "turns CN groups"}, {"frequency_cm-1": 528, "symmetry": "Au", "relative_intensity": null, "raman_active": false, "kinetic_energy": "C 85%", "motion": "turns CN groups"}, {"frequency_cm-1": 529, "symmetry": "B2u (∥ b)", "relative_intensity": 5, "raman_active": false, "kinetic_energy": "C 85%", "motion": "turns CN groups"}, {"frequency_cm-1": 2169, "symmetry": "B3u (∥ a)", "relative_intensity": 1, "raman_active": false, "kinetic_energy": "C 56%, N 44%", "motion": "stretches C–N"}, {"frequency_cm-1": 2171, "symmetry": "Au", "relative_intensity": null, "raman_active": false, "kinetic_energy": "C 56%, N 44%", "motion": "stretches C–N"}, {"frequency_cm-1": 2173, "symmetry": "B1u (∥ c)", "relative_intensity": 100, "raman_active": false, "kinetic_energy": "C 56%, N 44%", "motion": "stretches C–N"}, {"frequency_cm-1": 2175, "symmetry": "B2u (∥ b)", "relative_intensity": 98, "raman_active": false, "kinetic_energy": "C 56%, N 44%", "motion": "stretches C–N"}, {"frequency_cm-1": 2187, "symmetry": "B2g", "relative_intensity": null, "raman_active": true, "kinetic_energy": "C 57%, N 43%", "motion": "stretches C–N"}, {"frequency_cm-1": 2189, "symmetry": "Ag", "relative_intensity": null, "raman_active": true, "kinetic_energy": "C 58%, N 42%", "motion": "stretches C–N"}, {"frequency_cm-1": 2214, "symmetry": "B2g", "relative_intensity": null, "raman_active": true, "kinetic_energy": "C 58%, N 42%", "motion": "stretches C–N"}, {"frequency_cm-1": 2220, "symmetry": "Ag", "relative_intensity": null, "raman_active": true, "kinetic_energy": "C 58%, N 42%", "motion": "stretches C–N"}]}, "structure": {"cell": {"a": 7.435, "b": 11.167, "c": 11.184}, "sites": [["Rb", "4a", 0, 0, 0], ["Rb", "4e", 0, 0.25, 0.7221], ["Pt", "4c", 0.25, 0.25, 0.25], ["C", "8g", 0.25, 0.0727, 0.25], ["C", "8i", 0.2373, 0.25, 0.0733], ["N", "8g", 0.25, 0.5315, 0.25], ["N", "8i", 0.2206, 0.25, 0.9699]], "relaxed_in": "r²SCAN", "starting_structure": "a measured one from the Crystallography Open Database"}, "ground_state": {"method": "r²SCAN", "program": "dft", "energy_above_hull_meV_per_atom": 0, "magnetic_order": "none"}, "notes_on_the_results": {"notes": ["The second strongest line, at 2175 cm⁻¹, is 98% as strong as the strongest, so a small error could make them change places.", "The Born charges, as means over directions and each element's atoms, are 1.31 for Rb, −0.38 for Pt, 0.35 for C and −0.91 for N. A line's dipole needn't follow from the mean Born charges, since their principal values run from 0.85 to 1.61 for Rb, from −0.79 to 0.42 for Pt, from −0.11 to 0.97 for C and from −1.46 to −0.54 for N."]}, "run_times": {"this_property": ["r²SCAN DFPT Γ-point phonons, permittivity and Born charges with their ground state (22 atoms, 32 k-points, further k-points of its own for the field's response): 7 s on one H100 GPU."]}}